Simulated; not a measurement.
{"formula": "Zn2P2S6", "space_group": "C2/m", "property": "dielectric response", "method": {"name": "r²SCAN perturbation theory for the field, and r²SCAN+rVV10 finite displacements for the vibrations, at 0 K", "program": "dft", "known_error": "In our tests against measurements, in r²SCAN, electronic permittivities of main-group and closed-shell compounds were typically 4% too high (65 crystals), and static ones under 20 were 4% off (85, mostly measured at room temperature)."}, "notes": ["The indices and the reflectance, at normal incidence, hold well below the gap and above the vibrations, and the polarisability is by Clausius and Mossotti's relation. A single permittivity is a mean over directions, and the single index and the reflectance follow from the mean electronic permittivity. The principal indices are listed lowest first, and the birefringence is their spread.", "Tensors have x along a and y in the plane of a and b, and a Born tensor is that of the atom at its site's listed position, with a row for each direction of the field. An element's sites are numbered in the structure's order.", "The listed frequencies are harmonic, at Γ and transverse, with each degenerate set given once. Stability away from Γ wasn't calculated.", "The remaining notes are on the crystal's structure and ground state.", "The gap in r²SCAN+rVV10 is typically 20 to 30% too narrow, by our tests."], "values": {"static_permittivity": 13.4, "electronic_permittivity": 6.04, "ionic_permittivity": 7.38, "refractive_index": 2.46, "principal_refractive_indices": [2.073, 2.629, 2.63], "birefringence": 0.557, "reflectance_below_the_gap": 0.178, "electronic_polarisability_Å3_per_formula_unit": 29.6, "static_permittivity_tensor": [[17.8, 0, 0.05], [0, 17.5, 0], [0.05, 0, 4.95]], "electronic_permittivity_tensor": [[6.91, 0, -0.02], [0, 6.92, 0], [-0.02, 0, 4.3]], "born_charges_e": [{"site": "Zn", "mean": 2.43, "tensor": [[2.96, 0, -0.01], [0, 2.96, 0], [0.02, 0, 1.38]]}, {"site": "P", "mean": 2.29, "tensor": [[3.06, 0, -0.03], [0, 3.06, 0], [-0.04, 0, 0.76]]}, {"site": "S1", "mean": -1.59, "tensor": [[-2.54, 0, -0.15], [0, -1.46, 0], [0.01, 0, -0.78]]}, {"site": "S2", "mean": -1.57, "tensor": [[-1.74, 0.49, 0.1], [0.48, -2.29, -0.16], [0.01, -0.01, -0.68]]}], "infrared_active_frequencies_cm-1": [111, 113, 134, 181, 181, 208, 255, 258, 301, 450, 563, 565], "permittivity_that_each_adds": [3.01, 2.91, 0.1, 0.19, 0.22, 0.0, 0.14, 0.14, 0.11, 0.02, 0.27, 0.27], "other_optical_frequencies_cm-1": [57, 84, 84, 130, 130, 190, 224, 227, 258, 277, 278, 386, 563, 565, 565], "highest_polar_longitudinal_frequency_cm-1": 600}, "measured": ["Measured: highest zone-centre phonon 577.8 cm⁻¹ (295 K, Raman).", "Measured: highest zone-centre phonon 580.4 cm⁻¹ (monoclinic layered, 10 K, Raman spectroscopy).", "Measured: highest zone-centre phonon 578 cm⁻¹ (at room temperature, by Raman spectroscopy, on a single crystal)."], "structure": {"cell": {"a": 5.946, "b": 10.297, "c": 6.758, "beta": 106.93}, "sites": [["Zn", "4g", 0, 0.1674, 0], ["P", "4i", 0.4434, 0, 0.8303], ["S", "4i", 0.2505, 0, 0.2462], ["S", "8j", 0.2474, 0.3345, 0.2474]], "relaxed_in": "r²SCAN+rVV10", "starting_structure": "a calculated one from the Materials Project"}, "ground_state": {"method": "r²SCAN+rVV10", "program": "dft", "energy_above_hull_meV_per_atom": 0, "magnetic_order": "none"}, "notes_on_the_results": {"notes": ["Light that passes straight through the layers has indices of 2.629 and 2.630, which differ by 0.001.", "For a field straight across the layers the static permittivity is 4.95. Of the 7.38 that the ions add to the mean permittivity, 3.01 comes from the vibration at 111 cm⁻¹ (kinetic energy 65% Zn and 27% S) and 2.91 from that at 113 cm⁻¹ (65% Zn and 27% S). The polar vibrations' mean frequency, weighted by what each adds and taken over inverse squares, is 122 cm⁻¹.", "The lowest optical vibration's kinetic energy is 86% Zn and 14% S, and the highest one's 60% P and 39% S.", "The structure's symmetry forbids piezoelectricity."]}, "run_times": {"this_property": ["r²SCAN+rVV10 finite-difference Γ-point phonons with their ground state (10 atoms, 84 k-points): 46 s on 16 vCPUs (AMD EPYC).", "r²SCAN DFPT permittivity and Born charges with their ground state (10 atoms, 84 k-points, further k-points of its own for the field's response): 21 s on 16 vCPUs (AMD EPYC).", "Together these used 18 vCPU-minutes."]}}